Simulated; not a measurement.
{"formula": "RbBa2Cr2F11", "space_group": "I4/mmm", "property": "relaxed structure and formation energy", "method": {"name": "r²SCAN+U (U = 1 eV on Cr)", "program": "dft", "known_error": "On oxides and halides with a U in our tests, it missed measured formation enthalpies by 0.03 eV per atom and volumes by 1% on average. Its competing phases and elements may have used any of our builds. Put on one zero, their energies agreed within 0.13 meV per atom in nine of ten, but about one magnetic run in fifty ended in another state."}, "notes": ["A learned potential took the relaxation's first steps, and DFT finished it. No distortion of lower symmetry was looked for, except any that an order of spins or orbitals brings, so the crystal may be unstable against one.", "The hull is built from a list of measured and predicted phases of these elements, in the same method. Most of those were relaxed by a learned potential and then loosely by DFT, which in a few left the potential's cell as it was.", "The energies of the metals with a U, and of O₂, F₂ and Cl₂, each have a shift that is fitted to measured formation enthalpies.", "In our tests on fluorides of Cr and Co, the method favoured the metal's higher valence by about 0.2 eV per metal atom, which bears on the energy above the hull.", "A label such as F1 counts that element's sites, in the structure's order.", "The formation energy is relative to bcc Rb, bcc Ba, Cr's fitted energy and F₂'s fitted energy.", "Our list of phases has no other structure of this formula, so none was compared.", "In our tests on five chlorides and bromides, the gap in r²SCAN with a U was up to 1.5 eV too narrow. We have tested no fluoride, whose gap may be several eV too narrow.", "r²SCAN+U can choose the wrong magnetic order, or give one to a crystal that really has none."], "structure": {"cell": {"a": 5.927, "c": 15.257}, "sites": [["Rb", "2a", 0, 0, 0], ["Ba", "4d", 0, 0.5, 0.25], ["Cr", "4e", 0, 0, 0.3756], ["F", "2b", 0, 0, 0.5], ["F", "4e", 0, 0, 0.2509], ["F", "16m", 0.2276, 0.2276, 0.368]], "relaxed_in": "r²SCAN+U (U = 1 eV on Cr)", "before_relaxation": {"source": "a calculated one, made by putting other elements into a structure from the Materials Project or the Crystallography Open Database and relaxing it with the learned potential PET-OMat", "space_group": "I4/mmm", "cell": {"a": 6.069, "c": 15.492}, "sites": [["Rb", "2a", 0, 0, 0], ["Ba", "4d", 0, 0.5, 0.25], ["Cr", "4e", 0, 0, 0.3749], ["F", "2b", 0, 0, 0.5], ["F", "4e", 0, 0, 0.2499], ["F", "16m", 0.2265, 0.2265, 0.3667]]}}, "values": {"formation_energy_eV_per_atom": -3.548, "energy_above_hull_meV_per_atom": 1, "band_gap_eV": 4.1, "gap_is_direct": false, "least_direct_gap_eV": 4.17, "density_g_per_cm3": 4.17, "volume_Å3_per_atom": 16.75, "magnetic_order": "antiferromagnetic", "kind_of_order_is_decided_in_this_method": true, "net_moment_μB_per_formula_unit": 0.0, "dimensions_of_bonding": 3, "is_polar": false, "nearest_neighbours_Å": {"Cr–F": 1.9, "Ba–F": 2.77, "Rb–F": 3.05}, "neighbours": {"Rb": "8 F at 3.05 Å [distorted RbF₈ cube]", "Ba": "12 F (8 at 2.77 and 4 at 2.96 Å) [BaF₁₂ cuboctahedron]", "Cr": "6 F (2 at 1.90 and 4 at 1.91 Å) [CrF₆ octahedron, angles 86 to 94°]", "F1": "2 Cr at 1.90 Å (180° apart)", "F2": "1 Cr at 1.90 Å and 4 Ba at 2.96 Å", "F3": "1 Cr at 1.91 Å, 2 Ba at 2.77 Å and 1 Rb at 3.05 Å"}, "shortest_distances_of_other_pairs_Å": {"Ba–Cr": 3.53, "Cr–Cr": 3.79}, "lowest_mixture_of_other_formulas": [{"formula": "BaCrF5", "space_group": "P2_12_12_1", "share_of_atoms": 0.656, "formation_energy_eV_per_atom": -3.615, "structure_is_from": "the Materials Project"}, {"formula": "Rb2CrF5", "space_group": "Pnma", "share_of_atoms": 0.25, "formation_energy_eV_per_atom": -3.13, "structure_is_from": "the Materials Project"}, {"formula": "BaF2", "space_group": "Fm-3m", "share_of_atoms": 0.094, "formation_energy_eV_per_atom": -4.197, "structure_is_from": "the Materials Project"}], "energy_above_that_mixture_meV_per_atom": 1}, "notes_on_the_results": {"notes": ["Through its 12 F, Ba shares faces with 4 Ba and 4 Cr, and corners with 4 Ba. Through its 6 F, Cr shares faces with 4 Ba, and a corner with 1 Cr (Cr–F–Cr 180°). That count leaves out Rb.", "Occupations of the d shells' natural orbitals, out of 1 for each spin, with U = 1 eV on Cr: Cr, majority 0.98, 0.97 × 2, 0.25, 0.24 and minority 0.20 × 2, 0.09 × 3.", "The band gap is indirect, from the zone-boundary point k = (0.5, 0.5, 0) to the zone-boundary point k = (0, 0, 1). The least direct gap lies at the zone-boundary point k = (0, 0, 1). Here k is in the reciprocal axes of the conventional cell."]}, "run_times": {"relaxation_and_ground_state": ["r²SCAN+U single point, 11 runs (spin-polarised): from 6 s (16 atoms, 32 k-points) to 45 s (32 atoms, 16 k-points, light settings) on 4 vCPUs, summing to 3.7 min.", "r²SCAN+U single point (16 atoms, 147 k-points, spin-polarised): 12 s on 16 vCPUs (AMD EPYC).", "r²SCAN+U relaxation (16 atoms, 32 k-points, spin-polarised, 5 steps): 28 s on 4 vCPUs (Intel Xeon).", "r²SCAN+U relaxation (16 atoms, 32 k-points, spin-polarised, 4 steps): 8 s on 16 vCPUs (AMD EPYC).", "r²SCAN+U single point (16 atoms, 32 k-points, light settings): 18 s on 4 vCPUs (Intel Xeon 6975P-C).", "r²SCAN+U single point with band energies, 2 runs (16 atoms, 147 k-points, spin-polarised): 35 s (bands at 15 k-points) and 88 s (bands at 41 k-points) on 4 vCPUs (Intel Xeon 6975P-C).", "Together these used 32 vCPU-minutes."]}}